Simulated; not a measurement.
{"formula": "Zr3FeZn2", "space_group": "P4/mmm", "property": "magnetic ground state among collinear orders", "method": {"name": "r²SCAN", "program": "dft", "known_error": "On metals of V to Ni other than oxides and halides in our tests, it told rightly whether a magnet has a net moment or is an antiferromagnet in 82 of 96, made strong magnets' net moments 14% too large on average, and gave moments to 13 of 22 that have no magnetic order. Its competing phases and elements may have used any of our builds. Put on one zero, their energies agreed within 0.13 meV per atom in nine of ten, but about one magnetic run in fifty ended in another state."}, "notes": ["The moments are spins alone, and a site's is that within a sphere whose radius is about 0.4 of its atom's shortest bond.", "A label such as Zr2 counts that element's sites, in the structure's order.", "r²SCAN puts the magnetic metals Cr, Fe and Co too low in energy beside many of their compounds, so one that has been made can seem unstable, most of all where that element is among its competing phases.", "Plain r²SCAN's moments in the antiferromagnetic metals that we tested were about right where the measured ones are large, but 1 to 2 μB too high where those are about 2 μB or less. Plain r²SCAN also gives moments, small or large, to many metals that have no magnetic order."], "caution": "Some of these results are doubtful; see the notes after them.", "values": {"magnetic_order": "antiferromagnetic", "kind_of_order_is_decided_in_this_method": true, "net_moment_μB_per_formula_unit": 0.0, "site_moments_μB": {"Zr2": [0.33, -0.33], "Fe": [1.77, -1.77]}, "list_of_orders": [{"order": "the ground state's order (spins opposed in none of the Fe–Fe pairs at 3.29 Å and all at 9.88 Å)", "energy_meV_per_magnetic_atom": -5.0}, {"order": "spins opposed in none of the Fe–Fe pairs at 3.29 Å and half at 9.88 Å", "energy_meV_per_magnetic_atom": -2.9}, {"order": "parallel spins on Fe", "energy_meV_per_magnetic_atom": 0}, {"order": "spins opposed in 1/4 of the Fe–Fe pairs at 3.29 Å and none at 9.88 Å", "energy_meV_per_magnetic_atom": 76}, {"order": "spins opposed in all of the Fe–Fe pairs at 3.29 Å and all at 9.88 Å", "energy_meV_per_magnetic_atom": 219}]}, "structure": {"cell": {"a": 3.287, "c": 9.882}, "sites": [["Zr", "1a", 0, 0, 0], ["Zr", "2g", 0, 0, 0.3447], ["Fe", "1d", 0.5, 0.5, 0.5], ["Zn", "2h", 0.5, 0.5, 0.1715]], "relaxed_in": "r²SCAN", "starting_structure": "a calculated one from the Alexandria database"}, "ground_state": {"method": "r²SCAN", "program": "dft", "energy_above_hull_meV_per_atom": 32}, "notes_on_the_results": {"notes": ["By their coarse meshes of k-points, the list's energies can be several meV off.", "Spins are parallel out to 9.86 Å, and opposed in all of the Fe–Fe pairs at 9.88 Å and in none at 10.40 Å. The spins form alternating (001) layers, 9.9 Å apart.", "This is the lowest state found from 15 collinear starts. The list's distances and energies, per Fe, are from rougher runs with fewer k-points, on the structure relaxed from parallel spins. With the full k-points, and relaxed only where that promised a gain, this state lies 4.6 meV per Fe below the state whose large Fe spins are parallel. Relaxing this order promised next to no gain, so its structure is the one to which the parallel start relaxed. The list leaves out further states, from +131 up."]}}